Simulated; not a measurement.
{"formula": "VMoO5", "space_group": "Cm", "property": "a calculation that gave no result", "of": {"calculation": "a fit to the energies of spin orders", "settings": {"transition": "Curie"}}, "method": {"name": "a fit to the energies of spin orders, for the crystal as relaxed in r²SCAN+U+rVV10 (U = 1 eV on V and 2.7 eV on Mo)", "program": "The DFT code for the ground state"}, "notes": ["The remaining notes are on the crystal's structure and ground state.", "r²SCAN+U+rVV10 can choose the wrong magnetic order, or give one to a crystal that really has none.", "A U can give moments to a compound with one d electron that really has none, as it does the metal SrVO₃, and VO₂, whose ions really pair."], "caution": "The crystal's structure or ground state is in some doubt; see the notes after the results.", "structure": {"cell": {"a": 11.805, "b": 3.73, "c": 4.093, "beta": 89.12}, "sites": [["V", "2a", 0, 0, 0], ["Mo", "2a", 0.2999, 0, 0.7916], ["O", "2a", -0.0022, 0, 0.3886], ["O", "2a", 0.1445, 0, 0.897], ["O", "2a", 0.2958, 0, 0.3782], ["O", "2a", 0.4657, 0, 0.9024], ["O", "2a", 0.8312, 0, 0.8999]], "relaxed_in": "r²SCAN+U+rVV10 (U = 1 eV on V and 2.7 eV on Mo)", "starting_structure": "a calculated one from the Materials Project"}, "ground_state": {"method": "r²SCAN+U+rVV10", "program": "dft", "energy_above_hull_meV_per_atom": 42, "magnetic_order": "ferromagnetic", "kind_of_order_is_decided_in_this_method": false}, "notes_on_the_results": {"notes": ["The calculation in r²SCAN+U+rVV10 (U = 1 eV on V and 2.7 eV on Mo) gave no ordering temperature. The couplings were to be fitted to the energies of collinear orders. 16 runs were made, in cells of up to 28 atoms, of which 6 are left out, for moments that changed their sizes or directions. The k-meshes have 24 to 100 points. That leaves too few to fix the couplings, so there are no values. Spins that turn over or change size with their order don't follow a Heisenberg model.", "The remaining notes are on the crystal's structure and ground state.", "The crystal's strongest bonds, judged by their lengths, formed layers before its relaxation, and now form a three-dimensional network.", "The crystal lies 42 meV per atom above another structure of this formula, one from our own calculations in space group P4/n.", "Another structure of this formula, one from the Materials Project in space group P4/n, lies 21 meV per atom below the crystal.", "The magnetic order is undecided, since the lowest states are too close to rank with confidence.", "The gap depends on the order: in r²SCAN+U+rVV10 and on the same k-points, another state, with opposed spins and no net moment, has a gap that is 0.09 eV wider.", "The gap in r²SCAN+U+rVV10 may be too narrow, but a U on Mo or W can also open a gap in a crystal that is really a metal."]}, "run_times": {"this_calculation": ["r²SCAN+U+rVV10 single point, 6 runs (spin-polarised): from 10 s (14 atoms, 54 k-points) to 19 s (28 atoms, 24 k-points) on 16 vCPUs (AMD EPYC), summing to 78 s.", "r²SCAN+U+rVV10 single point, 10 runs (spin-polarised): from 10 s (7 atoms, 100 k-points) to 18 s (14 atoms, 48 k-points) on 4 vCPUs (AMD EPYC), summing to 2.3 min.", "Together these used 30 vCPU-minutes."]}}